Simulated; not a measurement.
{"formula": "Tl3YNp2Te6", "space_group": "C2/m", "property": "magnetic ordering temperature, exchange couplings and magnons", "method": {"name": "r²SCAN linear response, with a classical Monte Carlo", "program": "The DFT code and UppASD 6.0.2", "known_error": "Our tests had too few crystals with such spins to give its error."}, "notes": ["These values belong to the calculated collinear order, which may well not be the real one, and another order would have others.", "The spins are turned slightly, with all the electrons free to relax, and the energy is mapped on E = −Σ J e·e over pairs of unit vectors, so a positive J favours parallel spins.", "The response is on a k-mesh of 84 points, with 132 empty bands and a smearing of 0.05 eV.", "The Curie–Weiss temperature is much rougher than an ordering temperature, and can have the wrong sign where couplings compete.", "With the same couplings, quantum spins S would have mean-field and Curie–Weiss temperatures (S + 1)/S times as large as these classical ones.", "The remaining notes are on the crystal's structure and ground state.", "A partly filled 5f shell has several states in r²SCAN, and a calculation can end in one that is up to 0.1 eV per atom above the lowest, with another gap and another ranking of the magnetic orders.", "The ground state's moments on neptunium are the spins alone, without the orbital moments that spin–orbit coupling brings. The real moments on neptunium, and their order, may be quite different, or they may vanish.", "The ground state leaves out spin–orbit coupling, which may narrow or close its gap.", "With moments on an open 5f shell, the gap in r²SCAN+rVV10 was typically one to two thirds of HSE06's in our tests, both without spin–orbit coupling, which may narrow them.", "r²SCAN+rVV10 can choose the wrong magnetic order, or give one to a crystal that really has none."], "caution": "Some of these results are doubtful; see the notes after them.", "structure": {"cell": {"a": 7.787, "b": 13.427, "c": 8.482, "beta": 107.59}, "sites": [["Tl", "2a", 0, 0, 0], ["Tl", "4g", 0, 0.3317, 0], ["Y", "2d", 0, 0.5, 0.5], ["Np", "4h", 0, 0.1668, 0.5], ["Te", "4i", 0.2467, 0, 0.7205], ["Te", "8j", 0.2367, 0.3362, 0.7187]], "relaxed_in": "r²SCAN+rVV10", "starting_structure": "a calculated one from the Alexandria database"}, "values": {"curie_temperature_K": null}, "ground_state": {"method": "r²SCAN+rVV10", "program": "dft", "energy_above_hull_meV_per_atom": 0, "magnetic_order": "ferromagnetic", "kind_of_order_is_decided_in_this_method": false}, "notes_on_the_results": {"notes": ["Because of the f moments of Np, none of the figures below is given as a value.", "In this calculation it is an insulator. Its spins are Np 4.00 μB, with what they induce around them. Spin–orbit coupling is left out, and the functional describes the f moments of Np badly, so what follows may be far from the truth.", "The chief couplings in meV, each with the first atom's number of such neighbours: Np–Np +2.73 (2 at 4.49 Å), +1.17 (1 at 4.49 Å), −0.10 (4 at 7.76 Å), −0.03 (4 at 8.49 Å), +0.11 (2 at 8.98 Å). They are chosen by strength, number and nearness, and the strongest left out is Np–Np −0.15 (2 at 13.14 Å), −0.01 (2 at 13.14 Å).", "All of one atom's couplings add up to: Np +6.22 meV. The model fades them out between 7 and 14 Å, and each sum is of the faded ones, though the chief couplings are given whole.", "Cooled in UppASD, the model ends in another collinear order, 0.28 meV per spin below this order. That gain is 8.2% of the cooled state's energy. In that state the Np–Np pairs at 8.49 Å that are parallel in this order have a mean cosine of −1.00, and the Np–Np pairs at 10.59 Å that are parallel in this order have a mean cosine of −1.00.", "In a classical Monte Carlo (UppASD) the cooled state orders at 13 K, against 26 K in mean field. That state isn't the collinear order that was calculated. The Curie–Weiss temperature is +24 K for these classical spins.", "In our tests this response put near neighbours' couplings up to about 4 meV too far in favour of the order that it started from. With couplings as weak as these, that can decide whether the order is stable, and raise its temperature and its magnons' energies and speeds.", "The remaining notes are on the crystal's structure and ground state.", "The magnetic order is undecided, since the lowest states are too close to rank with confidence.", "The magnetic order is in doubt, since the runs that ranked the orders may have filled the orbitals differently.", "An earlier run with moments ended about 34 meV per atom below the ground state that is given, in a state of the electrons that the final runs didn't find again. So the crystal's energy is probably too high by about that, and the differences between its magnetic orders are in doubt."]}, "run_times": {"this_property": ["r²SCAN single point (12 atoms, 32 k-points, spin-polarised, light settings): 95 s on 4 vCPUs (Intel Xeon).", "r²SCAN single point with exchange couplings (12 atoms, 84 k-points, spin-polarised): 7.1 min on 32 vCPUs (Intel Xeon).", "UppASD, classical Heisenberg Monte Carlo temperature scan with the model's ground state (2 spins and 60 couplings per cell, supercells of some thousands of spins): 32 s on 16 vCPUs (AMD EPYC).", "Together these used 4.0 vCPU-hours."]}}